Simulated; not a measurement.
{"material": "amorphous Si₈₉Al₁₁ oxynitride with 39% N", "nominal_atomic_percent": {"Al": 4.19, "N": 24.16, "O": 37.79, "Si": 33.87}, "how_its_cells_were_made": "The learned potential PET-MAD-S 1.6 cooled 6 melts of about 100 atoms (starting temperature 3800 to 4400 K) at 84 to 96 K/ps, with its pressure corrected to DFT's, to 45% of their starting temperature, and then to 300 K in a few ps. VASP, in r²SCAN+rVV10 without spin, then relaxed each glass's atoms and volume at 0 K. Springs kept the hot anions from pairing. So fast a quench leaves more disorder than a real glass has, and the composition may really crystallise or unmix.", "cell": "Number 6 of 6. One cell's values scatter about the glass's.", "atoms_in_the_cell": {"Al": 4, "N": 24, "O": 38, "Si": 34}, "structure": {"method": "A learned potential's quench, last relaxed in r²SCAN+rVV10 by our DFT code.", "cubic_cell_side_angstrom": 10.629, "positions_angstrom": {"Al": [[1.69, 9.42, 3.72], [6.77, 6.94, 3.34], [0.32, 2.15, 4.89], [0.73, 2.03, 0.03]], "N": [[3.67, 3.96, 3.92], [0.24, 6.18, 1.79], [2.16, 3.16, 9.95], [10.62, 2.35, 8.87], [7.98, 5.87, 2.4], [2.3, 4.4, 1.61], [5.43, 6.11, 4.2], [3.91, 10.22, 1.25], [2.25, 9.67, 9.66], [6.93, 2.12, 9.73], [8.95, 6.65, 8.16], [0.28, 4.99, 9.89], [8.35, 2.75, 7.05], [6.33, 0.61, 1.64], [0.02, 9.53, 4.46], [6.78, 8.72, 3.65], [9.04, 7.01, 10.58], [1.47, 4.58, 7.3], [10.53, 3.21, 1.5], [7.94, 2.73, 1.69], [1.68, 8.85, 1.98], [4.4, 8.07, 10.03], [4.45, 5.03, 10.38], [0.06, 1.11, 6.3]], "O": [[7.1, 4.71, 0.24], [5.95, 4.12, 2.61], [5.08, 10.32, 9.6], [10.42, 6.36, 5.94], [6.52, 4.31, 8.33], [8.68, 9.93, 2.42], [1.73, 2.17, 3.97], [0.78, 7.45, 8.97], [3.99, 8.43, 4.91], [4.19, 1.32, 3.29], [1.34, 0.71, 0.96], [3.2, 6.34, 8.47], [6.45, 8.72, 1.09], [8.57, 0.42, 0.19], [5.26, 7.4, 6.63], [2.62, 6.57, 3.05], [10.27, 9.61, 9.69], [2.39, 6.76, 0.38], [5.77, 2.0, 7.36], [6.45, 6.62, 9.38], [3.73, 2.02, 5.74], [8.64, 3.46, 4.01], [8.24, 10.54, 4.94], [6.1, 9.79, 6.1], [10.29, 3.68, 5.71], [1.25, 4.86, 4.33], [2.23, 10.28, 5.16], [4.28, 2.45, 0.93], [3.14, 6.06, 5.86], [3.76, 9.47, 7.43], [5.88, 3.57, 5.28], [8.11, 5.29, 5.85], [0.81, 9.32, 7.25], [9.88, 1.39, 3.49], [4.15, 4.11, 7.27], [8.14, 7.93, 5.84], [7.72, 8.97, 9.22], [8.82, 0.39, 8.09]], "Si": [[6.97, 2.71, 8.23], [8.78, 10.19, 9.46], [5.12, 9.33, 0.32], [3.66, 6.55, 10.02], [8.88, 6.61, 6.46], [4.65, 1.07, 1.75], [3.3, 2.29, 4.21], [0.69, 4.62, 0.96], [7.87, 7.36, 9.33], [9.4, 10.42, 3.8], [0.66, 5.0, 5.83], [5.28, 4.43, 4.03], [8.57, 3.73, 5.67], [2.24, 10.01, 0.78], [7.04, 9.75, 2.26], [4.76, 8.95, 6.31], [6.07, 5.05, 9.69], [1.73, 7.17, 1.79], [4.87, 2.92, 6.44], [3.04, 5.27, 7.29], [9.25, 6.47, 1.48], [3.38, 3.72, 0.39], [7.28, 4.31, 1.75], [0.77, 10.23, 5.92], [7.4, 1.55, 0.52], [0.89, 9.06, 8.85], [4.43, 6.88, 5.3], [1.0, 3.76, 8.84], [9.32, 2.74, 2.61], [10.21, 6.44, 9.35], [2.46, 4.92, 3.23], [9.68, 1.68, 7.6], [3.83, 9.4, 9.04], [7.33, 9.22, 5.2]]}}, "density": {"method": "The volume that VASP's r²SCAN+rVV10 gave after the learned potential's quench.", "known_error": "It was 4% from the measured density (root mean square) in 45 oxide glasses and dense films.", "g_per_cm3": 2.78}, "thermal_conductivity": {"method": "Calculated by the harmonic theory of Allen and Feldman, in r²SCAN+rVV10 without spin, by our plane-wave PAW DFT code. That relaxed the cell's atoms again at its volume, to 0.003 eV/Å, and found its force constants by perturbation theory, at 500 eV and Γ. They were interpolated to 4×4×4 wavevectors, with the long-ranged forces of the Born charges. A mode's diffusivity sums its couplings to the others by the heat flux, and we gave that sum's delta function a Gaussian's standard deviation of 1.7 meV, which is four spacings of the lower half of the modes. The modes have Bose–Einstein statistics, and the structure is frozen at every temperature. Anharmonicity, the long free paths of sound waves, any electrons' heat and a film's interfaces are left out.", "known_error": "It usually reads low, and it failed its check on films. For about 55 bulk oxide glasses at room temperature, it gave a median 0.8 of the measured value, and 0.65 to 1.1 for eight in ten. About a quarter of those were measured as diffusivities, which we multiplied by our own heat capacities. For 19 oxide and nitride films the median was 0.8 too, but that range was 0.5 to 1.6, and it predicted the changes between one laboratory's films no better than assuming none. In–Zn and In–Ga–Zn oxides read 0.45 to 0.75, and no oxide of Hf or Zr could be checked. Other temperatures are nearly unchecked, and the cold values can be much lower still, as Si₃N₄'s was at 100 K.", "at_300_k_w_per_m_k": 1.17, "along_x_y_and_z_at_300_k_w_per_m_k": [1.12, 1.07, 1.32], "by_temperature_w_per_m_k": {"100 K": 0.476, "150 K": 0.733, "200 K": 0.923, "250 K": 1.06, "300 K": 1.17, "400 K": 1.32, "500 K": 1.41, "600 K": 1.47}}, "dielectric_response": {"method": "Perturbation theory in r²SCAN+rVV10 by our DFT code, on a shifted 2×2×2 mesh, with the ions' part from the harmonic modes at Γ. One soft mode can dominate that part in a cell.", "known_error": "These weren't themselves checked against measurements. In 356 oxide cells both constants were a median 2% above those of a method in VASP, whose static constant erred by about 25% against measured oxides. That one was 1.6 to 1.8 times too high for five of nine films with much La or Zr, and only 0.4 to 0.6 of the four highest measured constants, those of Nb₂O₅, SrTa₂O₆, LaLuO₃ and a bismuth borate.", "electronic_dielectric_constant": 3.06, "static_dielectric_constant": 6.41, "mean_born_charges_e": {"Al": 2.68, "N": -2.18, "O": -1.81, "Si": 3.25}}, "run_times": ["r²SCAN+rVV10 relaxation, perturbation theory with a field and Allen–Feldman sums in our DFT code (100 atoms): 464 s on 16 vCPUs (AMD EPYC)."]}